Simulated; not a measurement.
{"formula": "ScVO4", "space_group": "I4_1/amd", "property": "core-level binding energy in X-ray photoemission", "of": {"line": "Sc 2p3/2"}, "method": {"name": "HSE06 without the valence electrons' spin–orbit coupling, with a core electron taken out of one atom in a supercell of 48 atoms, and the valence electrons relaxed (ΔSCF)", "program": "dft", "known_error": "In our tests without moments, this calculation in HSE06 missed 25 measured lines of B to Ti by 0.45 eV on average, mostly on the low side."}, "notes": ["The hole leaves the supercell charged. The DFT code adds 0.54 eV for its periodic images, with the electrons' permittivity of 4.4 to 5.2 that it gives in r²SCAN.", "Counted from the valence band's top, an energy tells as much of that top as of the atom's charge, and a spectrum that is counted from the Fermi level would lie higher.", "The energies are the calculation's own, with no measured line to set their scale. In the supercell, the DFT code's search for a lower state of the electrons was off. Satellites, vibrations and surfaces are left out.", "The remaining notes are on the crystal's structure and ground state.", "In our tests on thirteen oxides of pentavalent V, the gap in r²SCAN was from 13% narrower than the measured one to 30% wider, and more often wider."], "structure": {"origin_choice": 2, "cell": {"a": 6.781, "c": 6.116}, "sites": [["Sc", "4a", 0, 0.75, 0.125], ["V", "4b", 0, 0.25, 0.375], ["O", "16h", 0, 0.0571, 0.197]], "relaxed_in": "r²SCAN", "starting_structure": "a measured one from the Crystallography Open Database"}, "values": {"binding_energy_from_the_valence_band_top_eV": 398.49, "counted_from": "the valence band's top"}, "ground_state": {"method": "r²SCAN", "program": "dft", "energy_above_hull_meV_per_atom": 0, "magnetic_order": "none"}, "notes_on_the_results": {"notes": ["The same calculation in plain r²SCAN gives 401.39 eV. Part of that difference is the core's own, and alike in all of the element's crystals."]}, "run_times": {"this_property": ["HSE06 single point (12 atoms, 32 k-points): 11 s on 16 vCPUs (AMD EPYC).", "r²SCAN DFPT permittivity and Born charges with their ground state (12 atoms, 4×4×4 k-mesh, 4×4×4 k-mesh for the density and further k-points of its own for the field's response): 17 s on 4 vCPUs (AMD EPYC).", "pydefect, image-charge correction: 2 s on 4 vCPUs (AMD EPYC).", "HSE06 ΔSCF core-level binding energy from a ground state and a spin-polarised core-hole run (48 atoms, 2×2×2 k-mesh): 6.5 min on 16 vCPUs (AMD EPYC).", "r²SCAN single point (12 atoms, 32 k-points): 6 s on 4 vCPUs (AMD EPYC).", "r²SCAN ΔSCF core-level binding energy from a ground state and a spin-polarised core-hole run (48 atoms, 2×2×2 k-mesh): 17 s on 16 vCPUs (AMD EPYC).", "Together these used 1.9 vCPU-hours."]}}